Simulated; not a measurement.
{"series": "Ti on Mo's site in different crystals", "what_changes": "the host, in order of its band gap", "about": "These values are gathered from the members' own records, and the series may have further members that aren't given here. A pair of members is compared in the methods that have both. The methods disagree on it if two put it in opposite orders, each by more than any stated margin, and it's otherwise too close to tell if one is within that margin. Signs are counted likewise. A percentage is null where the mean size is within the margin. Agreement between methods doesn't show that they're right.", "quantities": [{"quantity": "the acceptor level, at which it turns negative, in eV above the valence-band top", "methods_and_checks": ["Each member is one guest atom in a supercell at one k-point, corrected for the cell's size, and usually by a larger cell in r²SCAN, which in narrow gaps has four. With VASP its structures were searched for in PBEsol and relaxed in r²SCAN, with rVV10 where that is named. The hybrids HSE06 and DD-RSH-CAM, in our DFT code, start mainly from those and from each other's, and r²SCAN's levels are set against HSE06's band edges, so the three aren't independent. Spin–orbit coupling is left out. Where an element has several sites, members may be on different ones. A value that isn't settled is left out, and the members' own records have further doubts. On 104 measured levels r²SCAN was 14% of the gap off on average, which passed our mark. It missed on 3d metals on a site and in Ge. On 105 measured levels HSE06 was 13% of the gap off on average, which passed our mark. It missed on 3d metals on a site, on interstitials and in Ge. On 98 measured levels DD-RSH-CAM was 16% of the gap off on average, which passed our mark. It missed on 3d metals on a site, on interstitials, in Ge, on single acceptors, on interstitial hydrogen and on 3d metals. The tests of the method as it's run here weren't blind: the calculation, and our rules for which values count, were refined after results on those cases had been seen, though nothing was fitted to them. In earlier blind tests against measurement, all three passed our mark on hydrogen and missed it on single donors, and r²SCAN passed it on 3d metals and missed it on single acceptors. A level in the gap is never negative, so the tally of signs says nothing here."], "members": [{"member": "MoTe2 (P6_3/mmc)", "r²SCAN+rVV10": 0.41, "HSE06": 0.3, "DD-RSH-CAM": 0.3}, {"member": "MoSe2 (P6_3/mmc)", "r²SCAN+rVV10": 0.31, "HSE06": 0.2, "DD-RSH-CAM": 0.2}, {"member": "MoS2 (P6_3/mmc)", "note": "It has no larger supercell.", "r²SCAN+rVV10": 0.29, "HSE06": 0.09, "DD-RSH-CAM": 0.13}], "agreement": {"margin": 0.05, "all methods": {"on_each_member's_sign": {"agree": 3, "disagree": 0}, "on_each_pair's_order": {"agree": 2, "disagree": 0, "too_close_to_tell": 1}}, "HSE06 against r²SCAN+rVV10": {"on_each_member's_sign": {"agree": 3, "disagree": 0}, "on_each_pair's_order": {"agree": 2, "disagree": 0, "too_close_to_tell": 1}, "mean_difference": -0.14, "mean_absolute_difference_as_percent_of_the_mean_size": 41.6, "mean_absolute_difference_in_changes_between_members_as_percent_of_their_mean_size": 75.0}, "DD-RSH-CAM against r²SCAN+rVV10": {"on_each_member's_sign": {"agree": 3, "disagree": 0}, "on_each_pair's_order": {"agree": 2, "disagree": 0, "too_close_to_tell": 1}, "mean_difference": -0.127, "mean_absolute_difference_as_percent_of_the_mean_size": 37.6, "mean_absolute_difference_in_changes_between_members_as_percent_of_their_mean_size": 41.7}}}, {"quantity": "formation energy from the elements at 0 K, with the Fermi level in mid-gap, in eV", "methods_and_checks": ["The guest comes from its element at 0 K, and any atom that it replaces returns to its own, so no compound limits their chemical potentials. The Fermi level is in the middle of HSE06's gap, and each method has its own lowest charge there. The elements have r²SCAN's structures and magnetic orders in each method, but for weak moments and moves worth under 0.05 eV, and any change that r²SCAN found in a larger supercell is added in each. Unless it's noted otherwise, the r²SCAN and rev-vdW-DF2 values are VASP's, shifted by our DFT code's difference from it on single points in r²SCAN. The HSE06 value comes from the same code and supercells as its levels, with no dispersion forces. The rev-vdW-DF2 value comes from single points in VASP on r²SCAN's structures and spins, at each charge within 0.5 eV of the lowest in r²SCAN. HSE06's and rev-vdW-DF2's formation energies haven't been checked against measurements."], "members": [{"member": "MoTe2 (P6_3/mmc)", "note": "The charge in mid-gap is −1 in r²SCAN+rVV10, −2 in HSE06, −2 in rev-vdW-DF2. HSE06's value rests on elemental Mo and Ti, and a hybrid is poorly suited to a metal with partly filled d bands.", "r²SCAN+rVV10": -0.87, "HSE06": -1.01, "rev-vdW-DF2": -0.8}, {"member": "MoSe2 (P6_3/mmc)", "note": "HSE06's value rests on elemental Mo and Ti, and a hybrid is poorly suited to a metal with partly filled d bands.", "r²SCAN+rVV10": -1.0, "HSE06": -1.14, "rev-vdW-DF2": -0.87}, {"member": "MoS2 (P6_3/mmc)", "note": "HSE06's value rests on elemental Mo and Ti, and a hybrid is poorly suited to a metal with partly filled d bands. It has no larger supercell.", "r²SCAN+rVV10": -1.08, "HSE06": -1.16, "rev-vdW-DF2": -1.03}, {"member": "MoS2 (R3m)", "note": "HSE06's value rests on elemental Mo and Ti, and a hybrid is poorly suited to a metal with partly filled d bands.", "r²SCAN+rVV10": -1.13, "HSE06": -1.21, "rev-vdW-DF2": -1.06}], "agreement": {"margin": 0.1, "all methods": {"on_each_member's_sign": {"agree": 4, "disagree": 0}, "on_each_pair's_order": {"agree": 2, "disagree": 0, "too_close_to_tell": 4}}, "HSE06 against r²SCAN+rVV10": {"on_each_member's_sign": {"agree": 4, "disagree": 0}, "on_each_pair's_order": {"agree": 3, "disagree": 0, "too_close_to_tell": 3}, "mean_difference": -0.11, "mean_absolute_difference_as_percent_of_the_mean_size": 10.8, "mean_absolute_difference_in_changes_between_members_as_percent_of_their_mean_size": 27.9}, "rev-vdW-DF2 against r²SCAN+rVV10": {"on_each_member's_sign": {"agree": 4, "disagree": 0}, "on_each_pair's_order": {"agree": 3, "disagree": 0, "too_close_to_tell": 3}, "mean_difference": 0.08, "mean_absolute_difference_as_percent_of_the_mean_size": 7.8, "mean_absolute_difference_in_changes_between_members_as_percent_of_their_mean_size": 27.9}}}]}